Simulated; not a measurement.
{"material": "amorphous SiO₂/largely crystalline HfO₂ with an oxide layer of 50% Nb and 50% Ta", "family": "dipole layers between amorphous silica and largely crystalline hafnia", "design": {"dopant": "Nb", "codopant": "Ta", "share": 50}, "added_cations_1e14_per_cm2": {"Nb": 3.63, "Ta": 3.63}, "method": "Learned potentials made this structure. NEP89 quenched the two films, and PET-MAD relaxed them, and then, with every mass set to 25 u, melted the middle of the stack at 5000 K, held it at 3200 K for 4.5 ps, cooled it to 1400 K in 9 ps and then to 100 K, and relaxed it. r²SCAN at 500 eV (PAW, Γ point, dipole correction) then relaxed it for up to 12 steps, towards 0.12 eV/Å. Atoms tagged 0 stayed where the potentials put them, and those tagged 2 moved as one body. The undoped stacks' and crystalline oxides' values were calculated beforehand in the DFT code, with the same PAW files. A threshold shift is the vacuum step of a blank, which is the same stack with a layer of HfO₂, less this stack's.", "check_against_measurements": "This method missed its check: for six elements, differences between mean shifts were 0.32 V off, where 0.25 was allowed and predicting no change gives 0.44. That supports a large change's direction, and not its size. The other quantities are unchecked. No measured shift was compared for Nb.", "limits": "There is no silicon channel, gate metal or fixed charge, and the layer was put at the interface by hand. The potentials have no explicit long-range electrostatics. PET-MAD's energies favour large dipoles more than r²SCAN's do, so it probably exaggerates differences between layers. The slab's free faces can set its gap. The melt's height is fixed by an assumed volume for each oxide, which the added thickness mostly repeats.", "note": "This is one small glass. Its step scatters from glass to glass by 0.6 to 1.2 V, depending on the layer, so only the mean of many is a prediction. A state's shares are as the DFT code divides it among the atoms, and another division would give other shares.", "zero_of_the_shifts": "The blank only adds HfO₂ to HfO₂, which should shift nothing, yet its vacuum step lies 0.26 ± 0.05 V from that of the stack with no layer, for an unknown cause. So the zero of these shifts is unsure by about that much, and those from the blank were mostly more negative than the measured ones. This layer's mean shift is negative from the blank and positive from the stack with no layer, so the calculation doesn't show which way it moves a threshold.", "threshold_shift_of_all_cells_V": {"mean": -0.201, "standard_error": 0.067, "cells": 128, "mean_from_the_stack_with_no_layer": 0.063}, "r2SCAN": {"vacuum_step_hafnia_less_silica_eV": -0.537, "slab_gap_eV": 3.076, "highest_filled_state_shares": {"O": 0.95, "Si": 0.0, "Hf": 0.04, "Ta": 0.0, "Nb": 0.0}, "lowest_empty_state_shares": {"O": 0.31, "Si": 0.01, "Hf": 0.01, "Ta": 0.05, "Nb": 0.62}, "threshold_shift_V": -1.304, "largest_force_left_eV_per_angstrom": 0.053, "dopants": {"Nb": {"effective_coordination_number": 4.79, "oxygen_bond_angstrom": 1.919, "share_of_its_oxygens_on_Si": 0.18, "share_of_its_oxygens_on_Hf": 0.35}, "Ta": {"effective_coordination_number": 5.23, "oxygen_bond_angstrom": 1.952, "share_of_its_oxygens_on_Si": 0.29, "share_of_its_oxygens_on_Hf": 0.43}}, "Si_O_Si_bridges": 42, "oxygens_on_one_Si": 11, "O_O_bonds": 0}, "structure_from_the_learned_potentials": {"cell_angstrom": [10.5, 10.5, 30.0], "elements": "O Si O Si O O Si Si O Si O Si O O O O Si O O O O Si Si O O O Si O O O O O Si O O O O Si O O O O Si O O Si Si Si O O O Si O O Si O O O O O O Si Si O O O O O Si Si Si Si O Hf O O Hf O O O Hf Hf O O O Hf O Hf O Hf O O Hf O O O O Hf O O O O O Hf Hf O O Hf Hf O O Hf Hf O Hf O O Hf O O O O O O O O Hf O Hf O Hf O O O O O O Hf O O O Hf Hf Hf O O Ta O Nb O O O Ta O O O Nb O O Ta O O O O O O O Ta O Nb O Nb", "tags": "0011100001111100010101111001100101010111011010111111001101100000000000111122222221121211112122221211111121212222222221211112222111221212111121111111111111111111111111111111", "positions_angstrom": [[10.264, 2.8, 5.498], [2.263, 7.018, 7.043], [2.875, 5.29, 15.785], [9.745, 1.754, 11.436], [1.037, 6.115, 10.795], [3.798, 2.827, 8.288], [10.419, 5.594, 7.538], [8.931, 3.667, 6.007], [3.517, 6.931, 6.04], [4.155, 6.284, 15.433], [5.53, 3.169, 10.174], [4.102, 2.466, 9.817], [6.967, 4.556, 12.064], [4.332, 0.87, 10.063], [2.628, 7.058, 8.623], [5.298, 7.05, 7.863], [6.586, 6.3, 8.456], [2.377, 8.076, 18.841], [7.691, 7.498, 8.521], [8.927, 6.723, 10.584], [1.378, 5.684, 6.859], [9.901, 2.653, 14.129], [3.315, 7.665, 12.844], [9.408, 2.39, 9.983], [0.039, 0.386, 11.038], [4.754, 1.205, 6.346], [3.985, 2.627, 6.683], [6.528, 9.876, 10.978], [0.167, 2.313, 12.689], [5.816, 10.239, 8.317], [1.142, 0.468, 6.128], [4.243, 6.892, 13.918], [9.658, 3.0, 8.568], [3.389, 7.195, 11.269], [2.437, 2.69, 6.135], [3.611, 1.712, 12.942], [10.167, 6.987, 8.315], [5.738, 4.546, 11.028], [2.909, 2.947, 10.818], [3.539, 9.279, 12.924], [7.506, 3.908, 5.221], [1.34, 8.617, 10.602], [5.639, 10.447, 9.898], [3.308, 9.922, 7.438], [8.704, 3.768, 14.01], [5.055, 7.336, 6.276], [0.342, 9.72, 9.955], [9.056, 7.627, 9.288], [6.085, 5.706, 9.925], [8.268, 2.22, 12.024], [9.372, 9.15, 9.62], [10.069, 6.111, 11.529], [1.452, 8.335, 6.534], [1.031, 9.946, 8.535], [2.121, 7.221, 10.224], [2.426, 3.798, 13.601], [5.306, 8.948, 6.053], [9.886, 7.08, 12.846], [4.473, 4.442, 12.092], [5.923, 6.235, 5.411], [10.247, 4.506, 8.72], [1.723, 9.815, 7.113], [6.281, 4.722, 5.982], [6.855, 5.044, 7.471], [4.933, 3.802, 6.054], [8.547, 2.899, 7.39], [9.44, 5.187, 6.317], [0.447, 2.175, 7.983], [0.943, 2.064, 6.414], [4.836, 10.209, 7.011], [3.343, 3.272, 12.385], [8.312, 3.818, 12.442], [0.391, 9.659, 17.27], [0.718, 9.247, 19.32], [0.777, 6.385, 24.716], [0.772, 8.826, 24.777], [9.527, 2.439, 24.355], [2.523, 6.434, 22.757], [4.273, 6.384, 24.714], [2.524, 1.186, 22.773], [2.523, 7.68, 24.346], [4.282, 4.121, 19.306], [7.491, 6.008, 19.016], [9.524, 9.159, 22.964], [7.448, 3.83, 17.487], [6.026, 2.438, 24.355], [4.337, 0.138, 21.109], [5.973, 1.618, 20.701], [9.804, 5.179, 19.123], [2.481, 6.643, 20.63], [6.021, 6.438, 22.756], [1.805, 0.58, 18.87], [0.776, 5.021, 23.239], [2.524, 3.904, 22.958], [7.775, 8.827, 24.779], [0.775, 3.583, 24.774], [7.784, 7.957, 20.698], [9.524, 7.682, 24.348], [7.504, 10.483, 21.155], [4.278, 7.699, 20.294], [3.913, 2.624, 20.644], [4.335, 5.32, 21.068], [8.051, 9.46, 17.361], [9.432, 6.605, 20.558], [4.274, 10.273, 23.255], [0.71, 7.742, 20.756], [9.527, 6.434, 22.76], [0.827, 1.185, 17.188], [7.776, 10.274, 23.258], [6.026, 3.909, 22.96], [7.776, 1.141, 24.732], [2.525, 2.436, 24.355], [0.774, 10.273, 23.256], [9.528, 3.904, 22.956], [7.778, 5.021, 23.237], [0.778, 1.139, 24.732], [4.272, 8.825, 24.776], [9.714, 1.431, 20.689], [4.276, 1.139, 24.731], [9.153, 9.158, 15.081], [6.13, 8.304, 18.825], [5.102, 5.859, 18.499], [0.844, 10.424, 21.128], [6.026, 9.163, 22.968], [7.778, 3.584, 24.77], [6.025, 1.19, 22.773], [6.024, 7.681, 24.346], [1.868, 1.222, 15.497], [8.083, 3.936, 19.388], [7.881, 5.254, 21.179], [4.274, 5.02, 23.239], [2.523, 9.159, 22.964], [7.97, 2.414, 20.842], [9.525, 1.185, 22.774], [4.117, 7.513, 16.541], [7.773, 6.386, 24.71], [9.328, 1.364, 16.971], [2.622, 1.128, 20.709], [0.804, 5.241, 21.122], [8.227, 6.765, 16.428], [4.274, 3.582, 24.771], [0.848, 3.98, 19.401], [6.765, 5.576, 17.15], [6.114, 6.61, 20.424], [6.43, 0.54, 19.01], [5.485, 5.439, 15.648], [4.232, 8.235, 18.298], [0.383, 3.242, 15.252], [9.431, 8.063, 16.859], [2.496, 5.19, 19.176], [9.123, 1.244, 14.433], [6.112, 3.556, 19.867], [2.329, 3.487, 15.55], [6.564, 1.008, 16.079], [4.226, 10.04, 17.812], [1.136, 9.862, 13.838], [4.823, 1.147, 16.81], [1.84, 7.361, 13.432], [9.587, 4.601, 11.78], [0.286, 8.204, 14.084], [0.381, 7.368, 15.758], [4.156, 10.485, 15.263], [3.982, 2.592, 15.709], [9.766, 2.661, 19.043], [4.519, 2.391, 18.109], [9.389, 10.342, 19.448], [1.021, 2.522, 20.8], [7.56, 9.567, 19.456], [9.7, 7.834, 18.738], [8.332, 0.342, 15.899], [1.693, 3.136, 17.51], [2.925, 0.263, 13.962]]}, "structure_after_r2SCAN": {"cell_angstrom": [10.5, 10.5, 30.0], "elements": "O Si O Si O O Si Si O Si O Si O O O O Si O O O O Si Si O O O Si O O O O O Si O O O O Si O O O O Si O O Si Si Si O O O Si O O Si O O O O O O Si Si O O O O O Si Si Si Si O Hf O O Hf O O O Hf Hf O O O Hf O Hf O Hf O O Hf O O O O Hf O O O O O Hf Hf O O Hf Hf O O Hf Hf O Hf O O Hf O O O O O O O O Hf O Hf O Hf O O O O O O Hf O O O Hf Hf Hf O O Ta O Nb O O O Ta O O O Nb O O Ta O O O O O O O Ta O Nb O Nb", "tags": "0011100001111100010101111001100101010111011010111111001101100000000000111122222221121211112122221211111121212222222221211112222111221212111121111111111111111111111111111111", "positions_angstrom": [[10.264, 2.8, 5.498], [2.263, 7.018, 7.043], [3.656, 5.184, 15.634], [9.968, 1.777, 11.437], [1.205, 6.096, 10.746], [3.798, 2.827, 8.288], [10.419, 5.594, 7.538], [8.931, 3.667, 6.007], [3.517, 6.931, 6.04], [4.901, 6.199, 15.238], [5.682, 3.129, 10.097], [4.216, 2.47, 9.789], [7.208, 4.429, 12.014], [4.389, 0.872, 10.063], [2.628, 7.058, 8.623], [5.298, 7.05, 7.863], [6.586, 6.3, 8.456], [3.316, 7.931, 18.702], [7.691, 7.498, 8.521], [9.027, 6.653, 10.595], [1.378, 5.684, 6.859], [10.364, 2.709, 14.123], [3.79, 7.632, 12.715], [9.474, 2.375, 9.994], [0.184, 0.38, 11.035], [4.754, 1.205, 6.346], [3.985, 2.627, 6.683], [6.458, 9.657, 10.947], [0.481, 2.396, 12.59], [5.816, 10.239, 8.317], [1.142, 0.468, 6.128], [4.78, 6.835, 13.724], [9.658, 3.0, 8.568], [3.662, 7.212, 11.113], [2.437, 2.69, 6.135], [3.95, 1.69, 12.821], [10.167, 6.987, 8.315], [5.96, 4.472, 11.002], [3.063, 2.998, 10.798], [4.006, 9.242, 12.834], [7.506, 3.908, 5.221], [1.49, 8.619, 10.615], [5.624, 10.361, 9.904], [3.308, 9.922, 7.438], [9.077, 3.753, 14.042], [5.055, 7.336, 6.276], [0.43, 9.678, 9.984], [9.063, 7.597, 9.317], [6.212, 5.683, 9.936], [8.525, 2.158, 12.128], [9.448, 9.088, 9.729], [10.244, 6.083, 11.488], [1.452, 8.335, 6.534], [1.031, 9.946, 8.535], [2.276, 7.223, 10.232], [2.71, 3.772, 13.547], [5.306, 8.948, 6.053], [10.222, 7.072, 12.786], [4.72, 4.407, 12.063], [5.923, 6.235, 5.411], [10.247, 4.506, 8.72], [1.723, 9.815, 7.113], [6.281, 4.722, 5.982], [6.855, 5.044, 7.471], [4.933, 3.802, 6.054], [8.547, 2.899, 7.39], [9.44, 5.187, 6.317], [0.447, 2.175, 7.983], [0.943, 2.064, 6.414], [4.836, 10.209, 7.011], [3.59, 3.243, 12.337], [8.565, 3.766, 12.501], [1.181, 9.572, 17.151], [1.676, 9.118, 19.171], [1.784, 6.265, 24.584], [1.778, 8.706, 24.645], [10.533, 2.319, 24.222], [3.529, 6.314, 22.625], [5.279, 6.264, 24.582], [3.53, 1.066, 22.641], [3.529, 7.56, 24.214], [5.241, 4.005, 19.136], [8.314, 5.8, 18.824], [10.53, 9.039, 22.832], [8.349, 3.723, 17.256], [7.032, 2.318, 24.223], [5.31, 0.032, 20.981], [6.941, 1.508, 20.586], [10.723, 5.016, 19.039], [3.44, 6.515, 20.505], [7.027, 6.318, 22.624], [2.672, 0.49, 18.708], [1.783, 4.901, 23.107], [3.53, 3.784, 22.826], [8.781, 8.707, 24.647], [1.781, 3.463, 24.642], [8.757, 7.821, 20.574], [10.53, 7.562, 24.215], [8.565, 10.397, 21.046], [5.21, 7.551, 20.17], [4.853, 2.496, 20.443], [5.355, 5.171, 20.912], [8.862, 9.33, 17.308], [10.414, 6.468, 20.471], [5.28, 10.153, 23.123], [1.683, 7.62, 20.626], [10.533, 6.314, 22.628], [1.406, 1.165, 17.208], [8.782, 10.154, 23.125], [7.032, 3.789, 22.828], [8.782, 1.021, 24.6], [3.531, 2.316, 24.223], [1.78, 10.153, 23.124], [10.534, 3.784, 22.824], [8.784, 4.901, 23.104], [1.784, 1.019, 24.6], [5.279, 8.705, 24.643], [10.645, 1.273, 20.569], [5.282, 1.019, 24.599], [9.785, 9.089, 14.982], [7.053, 8.167, 18.753], [5.936, 5.796, 18.263], [1.834, 10.274, 20.987], [7.032, 9.043, 22.836], [8.784, 3.464, 24.638], [7.031, 1.07, 22.641], [7.03, 7.561, 24.214], [2.312, 1.216, 15.393], [9.005, 3.804, 19.154], [8.846, 5.145, 21.023], [5.28, 4.9, 23.106], [3.53, 9.039, 22.832], [8.961, 2.338, 20.661], [10.532, 1.065, 22.642], [4.928, 7.425, 16.354], [8.779, 6.266, 24.578], [9.902, 1.182, 16.905], [3.578, 0.996, 20.565], [1.767, 5.131, 21.006], [9.052, 6.699, 16.329], [5.28, 3.462, 24.639], [1.786, 3.85, 19.321], [7.605, 5.452, 16.917], [7.079, 6.495, 20.301], [7.368, 0.407, 18.958], [6.294, 5.426, 15.394], [5.168, 8.038, 18.148], [0.858, 3.256, 15.252], [10.26, 7.997, 16.801], [3.434, 5.031, 19.08], [9.672, 1.24, 14.392], [7.056, 3.384, 19.654], [2.9, 3.43, 15.473], [7.127, 0.811, 15.899], [5.146, 9.878, 17.706], [1.612, 9.834, 13.675], [5.405, 0.989, 16.599], [2.312, 7.284, 13.259], [9.787, 4.578, 11.778], [0.792, 8.15, 13.926], [1.095, 7.336, 15.576], [4.551, 10.343, 15.198], [4.509, 2.465, 15.496], [10.78, 2.442, 18.819], [5.3, 2.307, 17.863], [10.346, 10.201, 19.32], [1.95, 2.381, 20.698], [8.492, 9.435, 19.347], [10.63, 7.668, 18.632], [8.941, 0.214, 15.768], [2.433, 3.088, 17.388], [3.341, 0.227, 13.881]]}, "run_times": ["melt and quench of 2 cells with the learned potential PET-MAD, 64 runs (172 atoms): 2,566 to 5,999 s each on 4 vCPUs (AMD EPYC, Intel Xeon).", "r²SCAN relaxation, 128 runs (172 atoms): 135 to 1,030 s each on 16 vCPUs (AMD EPYC, Intel Xeon).", "HSE06 single point, 4 runs (172 atoms): 442 to 1,088 s each on 16 vCPUs (AMD EPYC, Intel Xeon)."]}